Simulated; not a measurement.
{"formula": "Cs2WOF5", "space_group": "I4mm", "property": "magnetic ordering temperature, exchange couplings and magnons", "method": {"name": "r²SCAN+U (U = 3 eV on W) fit to collinear orders' energies, with a classical Monte Carlo", "program": "The DFT code and UppASD 6.0.2", "known_error": "On oxides and fluorides with a U it was mostly too low, and came within a quarter of the measured ordering temperature for 7 of 9 in our first test but only 1 of 11 in a second, where it gave 0.1 to 2 times the measured one, and it was far too high for a ferromagnetic iodide."}, "notes": ["These values belong to the calculated collinear order, which may well not be the real one, and another order would have others.", "The couplings are from the energies of collinear orders, with the relaxed crystal held. 14 runs were made, in cells of up to 36 atoms. The k-meshes have 12 to 36 points.", "The model leaves out anisotropy, which can hold a collinear order against a small gain.", "The Curie–Weiss temperature is much rougher than an ordering temperature, and can have the wrong sign where couplings compete.", "A coupling's neighbours are the number of such pairs that an atom of its first site has, on average.", "With the same couplings, quantum spins S would have mean-field and Curie–Weiss temperatures (S + 1)/S times as large as these classical ones.", "With a U the couplings and magnons may still be too strong. Classical spins order too low, which can hide that in the temperature.", "The values leave out spin–orbit coupling.", "The remaining notes are on the crystal's structure and ground state.", "The gap in r²SCAN+U may be too narrow, but a U on Mo or W can also open a gap in a crystal that is really a metal.", "The magnetic orders were compared without spin–orbit coupling, which is strong on W, and can change which is lowest.", "r²SCAN+U can choose the wrong magnetic order, or give one to a crystal that really has none.", "A U can give moments to a compound with one d electron that really has none, as it does the metal SrVO₃, and VO₂, whose ions really pair."], "caution": "Some of these results are doubtful; see the notes after them.", "structure": {"cell": {"a": 6.471, "c": 9.209}, "sites": [["Cs", "4b", 0, 0.5, 0], ["W", "2a", 0, 0, 0.2387], ["O", "2a", 0, 0, 0.0508], ["F", "2a", 0, 0, 0.4577], ["F", "8c", 0.2142, 0.2142, 0.2626]], "relaxed_in": "r²SCAN+U (U = 3 eV on W)", "starting_structure": "a guess, made by putting other elements into another crystal's structure, and relaxing or resizing it with learned potentials"}, "values": {"curie_temperature_K": null, "mean_field_temperature_K": null, "curie_weiss_temperature_K": -0.28, "model_keeps_the_order": false, "magnon_bandwidth_meV": null, "mean_spins_with_what_they_induce_μB": {"W": 1.0}, "chief_couplings": [{"pair": "W–W", "distance_Å": 6.47, "neighbours": 4, "J_meV": -0.02}, {"pair": "W–W", "distance_Å": 6.49, "neighbours": 8, "J_meV": 0.0}, {"pair": "W–W", "distance_Å": 9.15, "neighbours": 4, "J_meV": 0.0}, {"pair": "W–W", "distance_Å": 9.21, "neighbours": 2, "J_meV": 0.0}]}, "ground_state": {"method": "r²SCAN+U", "program": "dft", "energy_above_hull_meV_per_atom": 0, "magnetic_order": "ferromagnetic", "kind_of_order_is_decided_in_this_method": false}, "notes_on_the_results": {"notes": ["They are fitted to E = −Σ J e·e over pairs of unit vectors, so a positive J favours parallel spins. There are 4 couplings, out to 9.2 Å, which take in those of longer bonds. The fit misses the energies by 0.00 meV per spin, where those energies span 0.09 meV per spin. One of the orders lies 0.08 meV per spin below the calculated order.", "All of one atom's couplings add up to: W −0.07 meV.", "Cooled in UppASD, the model ends in a spiral or canted state, 0.08 meV per spin below this order. In that state the W–W pairs at 6.47 Å that are parallel in this order have a mean cosine of −1.00, and the W–W pairs at 6.49 Å that are parallel in this order have a mean cosine of 0.00.", "In a classical Monte Carlo (UppASD) the cooled state orders at 0.14 K, against 0.33 K in mean field. Since that state isn't the collinear order that was calculated, neither of its temperatures is given as a value. In one direction its order has next to no stiffness, since its layers or chains are hardly coupled or since couplings cancel, and a lone layer or chain of such spins never quite orders. So the Monte Carlo's figure is only an estimate: the temperature at which the order spreads across the finite sample that was simulated, or across one of its layers. Whether and where the real crystal orders would depend on its anisotropy and on quantum fluctuations, which are left out.", "The remaining notes are on the crystal's structure and ground state.", "The magnetic order is undecided, since the lowest states are too close to rank with confidence.", "The gap depends on the order: in r²SCAN+U and on the same k-points, another state, with opposed spins and no net moment, has a gap that is 0.08 eV wider."]}, "run_times": {"this_property": ["r²SCAN+U single point, 12 runs (spin-polarised): from 23 s (18 atoms, 32 k-points) to 69 s (36 atoms, 12 k-points) on 4 vCPUs (Intel Xeon), summing to 7.5 min.", "r²SCAN+U single point, 2 runs (36 atoms, 16 k-points, spin-polarised): 10 to 14 s each on 16 vCPUs (AMD EPYC).", "UppASD, classical Heisenberg Monte Carlo temperature scan with the model's ground state (1 spin and 9 couplings per cell, supercells of some thousands of spins): 2.5 min on 16 vCPUs (AMD EPYC).", "Together these used 77 vCPU-minutes."]}}